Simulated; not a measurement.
{"formula": "Na3MoO4(IO3)", "space_group": "P-1", "property": "electric field gradients and quadrupole couplings", "method": {"name": "r²SCAN", "program": "dft", "known_error": "In our tests on 74 crystals, 83 quadrupole couplings of various elements lay typically 10% from the measured ones, and within 25% four times in five, though small ones can be far off."}, "notes": ["The gradients are for atoms at rest. Vzz is the tensor's principal value of largest size. A coupling is the size of eQVzz/h, for the isotope's tabulated quadrupole moment Q (Stone, IAEA, INDC(NDS)-0833, 2021). A site's number counts its element's sites in the structure's order.", "Spin–orbit coupling is left out, which can move the gradients at and beside I. In our tests it moved some heavy elements' by next to nothing, and Bi's in Bi₂Se₃ by over half.", "The remaining notes are on the crystal's structure and ground state.", "In a wide-gap oxide of Ti, V, Nb, Ta, Mo or W, the gap in r²SCAN is typically 0 to 15% below the measured edge of absorption, by our tests."], "caution": "Some of these results are doubtful; see the notes after them.", "structure": {"cell": {"a": 5.934, "b": 7.406, "c": 8.81, "alpha": 81.57, "beta": 73.12, "gamma": 87.45}, "sites": [["Na", "1a", 0, 0, 0], ["Na", "1c", 0, 0.5, 0], ["Na", "2i", 0.1426, 0.2287, 0.6608], ["Na", "2i", 0.3199, 0.0802, 0.2378], ["Mo", "2i", 0.2569, 0.7431, 0.6173], ["I", "2i", 0.4585, 0.6605, 0.1454], ["O", "2i", 0.0817, 0.903, 0.7319], ["O", "2i", 0.1867, 0.7519, 0.4344], ["O", "2i", 0.2064, 0.7635, 0.0889], ["O", "2i", 0.2021, 0.5204, 0.7281], ["O", "2i", 0.339, 0.3584, 0.0531], ["O", "2i", 0.3949, 0.1393, 0.8316], ["O", "2i", 0.4415, 0.2107, 0.4213]], "relaxed_in": "r²SCAN", "starting_structure": "a calculated one from the Open Quantum Materials Database"}, "values": {"sites": {"Na1": {"Vzz_1e21_V_per_m2": -1.16, "asymmetry": 0.88, "isotope": "23Na", "quadrupole_coupling_size_MHz": 2.91, "highest_NQR_line_MHz": 1.63}, "Na2": {"Vzz_1e21_V_per_m2": 1.53, "asymmetry": 0.15, "isotope": "23Na", "quadrupole_coupling_size_MHz": 3.84, "highest_NQR_line_MHz": 1.93}, "Na3": {"Vzz_1e21_V_per_m2": 0.45, "asymmetry": 0.79, "isotope": "23Na", "quadrupole_coupling_size_MHz": 1.13, "highest_NQR_line_MHz": 0.622}, "Na4": {"Vzz_1e21_V_per_m2": -1.02, "asymmetry": 0.64, "isotope": "23Na", "quadrupole_coupling_size_MHz": 2.57, "highest_NQR_line_MHz": 1.37}, "Mo": {"Vzz_1e21_V_per_m2": 1.89, "asymmetry": 0.5, "isotope": "95Mo", "quadrupole_coupling_size_MHz": 1.01, "highest_NQR_line_MHz": 0.289}, "I": {"Vzz_1e21_V_per_m2": -56.0, "asymmetry": 0.07, "Vzz_axis": "at 59° to its shortest bond (to O)", "isotope": "127I", "quadrupole_coupling_size_MHz": 932, "highest_NQR_line_MHz": 279}, "O1": {"Vzz_1e21_V_per_m2": 1.87, "asymmetry": 0.25, "isotope": "17O", "quadrupole_coupling_size_MHz": 1.16, "highest_NQR_line_MHz": 0.343}, "O2": {"Vzz_1e21_V_per_m2": 1.81, "asymmetry": 0.27, "isotope": "17O", "quadrupole_coupling_size_MHz": 1.12, "highest_NQR_line_MHz": 0.331}, "O3": {"Vzz_1e21_V_per_m2": 14.0, "asymmetry": 0.13, "isotope": "17O", "quadrupole_coupling_size_MHz": 8.7, "highest_NQR_line_MHz": 2.6}, "O4": {"Vzz_1e21_V_per_m2": 1.98, "asymmetry": 0.26, "isotope": "17O", "quadrupole_coupling_size_MHz": 1.22, "highest_NQR_line_MHz": 0.362}, "O5": {"Vzz_1e21_V_per_m2": 14.2, "asymmetry": 0.09, "isotope": "17O", "quadrupole_coupling_size_MHz": 8.8, "highest_NQR_line_MHz": 2.64}, "O6": {"Vzz_1e21_V_per_m2": 14.5, "asymmetry": 0.14, "isotope": "17O", "quadrupole_coupling_size_MHz": 9.0, "highest_NQR_line_MHz": 2.69}, "O7": {"Vzz_1e21_V_per_m2": 1.45, "asymmetry": 0.17, "isotope": "17O", "quadrupole_coupling_size_MHz": 0.895, "highest_NQR_line_MHz": 0.267}}}, "ground_state": {"method": "r²SCAN", "program": "dft", "energy_above_hull_meV_per_atom": 4, "magnetic_order": "none"}, "notes_on_the_results": {"notes": ["By Löwdin's projections, I's p orbital along the axis of Vzz holds 1.19 electrons, and the two across it 0.85 each on average. These counts move charge from anions to cations, so they compare only between sites with like neighbours, and to about 0.03 electron. In our tests such counts followed large changes of a gradient, but not always those of about 10%.", "Where the asymmetry is near 1, Vzz's sign and axis say little."]}, "run_times": {"this_property": ["r²SCAN single point with electric field gradients (24 atoms, 120 k-points): 29 s on 16 vCPUs (Intel Xeon).", "r²SCAN single point (24 atoms, 120 k-points): 24 s on 16 vCPUs (Intel Xeon).", "Together these used 14 vCPU-minutes."]}}